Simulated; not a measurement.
{"formula": "Zr2TiSn", "space_group": "P4/mmm", "property": "relaxed structure and formation energy", "method": {"name": "r²SCAN", "program": "dft", "known_error": "On alloys and other crystals with few anions or none in our tests, it missed measured formation enthalpies by 0.05 eV per atom and volumes by 1.5% on average. Its competing phases and elements may have used any of our builds. Put on one zero, their energies agreed within 0.13 meV per atom in nine of ten, but about one magnetic run in fifty ended in another state."}, "notes": ["A learned potential took the relaxation's first steps, and DFT finished it. No distortion of lower symmetry was looked for, except any that an order of spins or orbitals brings, so the crystal may be unstable against one.", "The values with spin–orbit coupling rest on a further run, with no atom moved and the spins started along c. All the others leave it out.", "The hull is built from a list of measured and predicted phases of these elements, in the same method. Most of those were relaxed by a learned potential and then loosely by DFT, which in a few left the potential's cell as it was.", "In our tests the cohesive energies of 22 transition metals missed by 0.4 eV per atom on average, and a compound carries its elements' errors in proportion.", "The states at the Fermi level are averaged over about 0.1 eV.", "Our list of phases has no other structure of this formula, so none was compared.", "r²SCAN puts grey tin, the reference for Sn, about 0.1 eV per atom too far below white tin, the metal (against the real difference in Mehl et al., arXiv:2010.07168). So a metal's formation energy can be about 0.1 eV too high for each Sn atom, as our fit to measured intermetallics also finds, with a wide scatter. That changes its energy above the hull only where elemental Sn is a competing phase.", "r²SCAN can give a metal moments that are too large, or that the real one lacks, and can choose the wrong order."], "values": {"formation_energy_eV_per_atom": -0.354, "energy_above_hull_meV_per_atom": 68, "cohesive_energy_eV_per_atom": 5.19, "band_gap_eV": 0.0, "states_at_fermi_level_per_eV_per_atom": 0.88, "unenhanced_sommerfeld_coefficient_mJ_per_K2_per_mol_of_atoms": 2.06, "density_g_per_cm3": 6.8, "volume_Å3_per_atom": 21.3, "magnetic_order": "antiferromagnetic", "kind_of_order_is_decided_in_this_method": true, "net_moment_μB_per_formula_unit": 0.0, "formation_energy_with_spin_orbit_eV_per_atom": -0.355, "band_gap_with_spin_orbit_eV": 0.0, "states_at_fermi_level_with_spin_orbit_per_eV_per_atom": 0.87, "dimensions_of_bonding": 3, "is_polar": false, "nearest_neighbours_Å": {"Zr–Sn": 3.08, "Zr–Ti": 3.08}, "neighbours": {"Zr": "4 Ti at 3.08 Å, 4 Sn at 3.08 Å and 4 Zr at 3.19 Å [cuboctahedron]", "Ti": "8 Zr at 3.08 Å and 4 Sn at 3.19 Å [cuboctahedron]", "Sn": "8 Zr at 3.08 Å and 4 Ti at 3.19 Å [cuboctahedron]"}, "lowest_mixture_of_other_formulas": [{"formula": "Zr5Sn3", "space_group": "P6_3/mcm", "share_of_atoms": 0.667, "formation_energy_eV_per_atom": -0.633, "structure_is_from": "the Materials Project"}, {"formula": "Ti", "share_of_atoms": 0.25}, {"formula": "Zr", "share_of_atoms": 0.083}], "energy_above_that_mixture_meV_per_atom": 68}, "structure": {"cell": {"a": 4.505, "c": 4.197}, "sites": [["Zr", "2e", 0, 0.5, 0.5], ["Ti", "1a", 0, 0, 0], ["Sn", "1c", 0.5, 0.5, 0]], "relaxed_in": "r²SCAN", "before_relaxation": {"source": "a calculated one from the Alexandria database", "space_group": "P4/mmm", "cell": {"a": 4.357, "c": 4.413}, "sites": [["Zr", "2e", 0, 0.5, 0.5], ["Ti", "1a", 0, 0, 0], ["Sn", "1c", 0.5, 0.5, 0]]}}, "notes_on_the_results": {"notes": ["The formation energy is relative to ω-Zr (lower in r²SCAN than its usual form), ω-Ti (lower in r²SCAN than its usual form) and grey Sn."]}, "run_times": {"relaxation_and_ground_state": ["The learned potential PET-MAD, first guess at the structure, which DFT may not use (4 atoms): 12 s on 4 vCPUs (AMD EPYC).", "r²SCAN single point, 21 runs: from 6 s (4 atoms, 108 k-points, spin-polarised) to 29 s (8 atoms, 320 k-points, spin-polarised, light settings) on 4 vCPUs (AMD EPYC), summing to 6.0 min.", "r²SCAN single point, 3 runs (8 atoms, spin-polarised): from 8 s (288 k-points, light settings) to 2.7 min (1,568 k-points) on 16 vCPUs (AMD EPYC), summing to 3.2 min.", "r²SCAN relaxation, 2 runs (4 atoms, 432 k-points): 14 s (6 steps) and 19 s (spin-polarised, 8 steps) on 4 vCPUs (AMD EPYC).", "r²SCAN relaxation, 6 runs: from 12 s (4 atoms, 2,420 k-points, 5 steps) to 56 s (8 atoms, 1,568 k-points, spin-polarised, 5 steps) on 16 vCPUs (AMD EPYC), summing to 2.3 min.", "r²SCAN single point with band energies (8 atoms, 1,568 k-points, bands at 145 k-points, spin-polarised): 2.8 min on 16 vCPUs (AMD EPYC).", "r²SCAN single point with density of states (8 atoms, 5×5×5 k-mesh, 10×10×10 k-mesh for the density of states, spin-polarised): 11 s on 16 vCPUs (AMD EPYC).", "r²SCAN+SOC single point with density of states (8 atoms, 5×5×5 k-mesh, 10×10×10 k-mesh for the density of states): 28 s on 16 vCPUs (AMD EPYC).", "Together these used 2.9 vCPU-hours."]}}